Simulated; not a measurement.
{"formula": "Sr2CdWO6", "space_group": "P2_1/c", "property": "electronic permittivity and Born charges", "method": {"name": "HSE06 perturbation theory, with the ions held, on the structure from r²SCAN", "program": "dft", "known_error": "In our tests of HSE06 on 19 crystals without moments, the electronic permittivity was typically 2% from the measured one, and at worst 35% too low."}, "notes": ["The indices and the reflectance, at normal incidence, hold well below the gap and above the vibrations, and the polarisability is by Clausius and Mossotti's relation. A single permittivity is a mean over directions, and the single index and the reflectance follow from the mean electronic permittivity. The principal indices are listed lowest first, and the birefringence is their spread.", "Tensors have x along a and y in the plane of a and b, and a Born tensor is that of the atom at its site's listed position, with a row for each direction of the field. An element's sites are numbered in the structure's order.", "The structure's stability wasn't tested in HSE06.", "The values leave out spin–orbit coupling.", "The remaining notes are on the crystal's structure and ground state.", "In a wide-gap oxide of Ti, V, Nb, Ta, Mo or W, the gap in r²SCAN is typically 0 to 15% below the measured edge of absorption, by our tests.", "With spin–orbit coupling a gap in r²SCAN is usually too narrow, so it needn't be nearer the real one than the gap without."], "structure": {"cell": {"a": 5.734, "b": 5.853, "c": 9.958, "beta": 125.19}, "sites": [["Sr", "4e", 0.2394, 0.0436, 0.7486], ["Cd", "2a", 0, 0, 0], ["W", "2d", 0.5, 0, 0.5], ["O", "4e", 0.1907, 0.187, 0.4609], ["O", "4e", 0.2702, 0.7314, 0.4531], ["O", "4e", 0.3536, 0.0266, 0.2718]], "relaxed_in": "r²SCAN", "starting_structure": "a calculated one from the Materials Project"}, "values": {"electronic_permittivity": 4.1, "refractive_index": 2.02, "principal_refractive_indices": [2.015, 2.027, 2.029], "birefringence": 0.015, "reflectance_below_the_gap": 0.115, "electronic_polarisability_Å3_per_formula_unit": 16.6, "electronic_permittivity_tensor": [[4.1, 0, 0.03], [0, 4.11, 0], [0.03, 0, 4.08]], "born_charges_e": [{"site": "Sr", "mean": 2.53, "tensor": [[2.57, 0.13, 0.1], [0.17, 2.52, 0.07], [-0.05, 0.16, 2.49]]}, {"site": "Cd", "mean": 2.97, "tensor": [[2.92, 0.23, -0.32], [-0.2, 3.0, 0.02], [0.29, 0.09, 2.97]]}, {"site": "W", "mean": 7.48, "tensor": [[7.48, 0.28, 0.28], [0, 7.47, -0.11], [-0.11, -0.1, 7.48]]}, {"site": "O1", "mean": -2.57, "tensor": [[-3.32, 1.15, -0.29], [1.17, -2.61, 0.22], [-0.3, 0.16, -1.77]]}, {"site": "O2", "mean": -2.6, "tensor": [[-2.54, -1.19, -0.31], [-1.18, -3.45, -0.45], [-0.3, -0.42, -1.8]]}, {"site": "O3", "mean": -2.58, "tensor": [[-1.92, 0.01, 0.52], [0.08, -1.69, 0.23], [0.56, 0.24, -4.14]]}]}, "ground_state": {"method": "r²SCAN", "program": "dft", "energy_above_hull_meV_per_atom": 0, "magnetic_order": "none"}, "run_times": {"this_property": ["HSE06 single point (20 atoms, 8 k-points): 12 s on 16 vCPUs (Intel Xeon).", "HSE06 DFPT permittivity and Born charges with their ground state (20 atoms, 8 k-points, further k-points of its own for the field's response): 65 s on 16 vCPUs (AMD EPYC).", "Together these used 21 vCPU-minutes."]}}